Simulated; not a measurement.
{"formula": "Zn2VO(PO4)2", "space_group": "I4cm", "property": "lattice thermal conductivity", "of": {"temperature_K": 600}, "method": {"name": "the phonons' Boltzmann equation with three-phonon, four-phonon and isotope scattering but none by spins, and wave-like tunnelling between branches, on forces from r²SCAN+U", "program": "The DFT code, phono3py 4.13 and FourPhonon 1.3, with our own scripts for the force constants", "known_error": "In our tests near 300 K, some in PBEsol, crystals that were too anharmonic for this method or had imaginary modes came out at 0.3 to 4 times the measured value."}, "notes": ["The forces are those of the antiferromagnetic state that was calculated, at 0 K. Heat that the spins carry is left out, and so is their scattering of phonons. That scattering would lower the lattice's part, above all where the spins are disordered. In our test at 300 K, MnF₂, MnO and MnTe, and NiO and Fe₂O₃ with a U, came out at 0.7 to 1.4 times their measured conductivities, but Cr₂O₃ at 3.4 times.", "An element's sites are numbered in the order in which the structure lists them.", "Wavevectors q are in the reciprocal axes of the conventional cell.", "The remaining notes are on the crystal's structure and ground state.", "r²SCAN+U can choose the wrong magnetic order, or give one to a crystal that really has none.", "A U can give moments to a compound with one d electron that really has none, as it does the metal SrVO₃, and VO₂, whose ions really pair."], "caution": "Some of these results are doubtful; see the notes after them.", "values": {"conductivity_W_per_m_K": null}, "structure": {"cell": {"a": 8.91, "c": 9.07}, "sites": [["Zn", "8c", 0.1182, 0.6182, 0], ["V", "4a", 0, 0, 0.164], ["P", "8c", 0.1937, 0.6937, 0.6448], ["O", "4a", 0, 0, 0.3382], ["O", "8c", 0.105, 0.605, 0.5275], ["O", "8c", 0.1493, 0.6493, 0.797], ["O", "16d", 0.1354, 0.173, 0.6121]], "relaxed_in": "r²SCAN+U (U = 1 eV on V)", "starting_structure": "a measured one from the Crystallography Open Database"}, "ground_state": {"method": "r²SCAN+U", "program": "dft", "energy_above_hull_meV_per_atom": 5, "magnetic_order": "antiferromagnetic"}, "notes_on_the_results": {"notes": ["The conductivity isn't settled, since at 600 K the calculated widths of its phonons are on average 23.8% of their frequencies, counting none as over 100%, and we trust this perturbation theory only up to 8%. Without four-phonon scattering, whose calculated rates are unsure once they are so high, the mean width would be 8.6%. The fitted force constants give no imaginary phonon.", "The solution itself came to 0.99 W/(m K), as a mean over directions. That and the figures below may be far off, and count as no values. In our tests, crystals that were too anharmonic mostly came out at 0.4 to 0.9 times their measured conductivities, but CuI at 4 times. The force constants were fitted to the forces in 50 randomly displaced supercells, with Born charges found by perturbation theory with PBEsol+U, on the crystal as relaxed in that, with a U of 2.4 eV on V.", "By direction, the solution came to 1.03 W/(m K) in the plane of a and b, and 0.91 along c.", "The heat capacity is 2.81 MJ/(m³ K). In displacements as large as classical thermal motion's, the cubic forces are 19% of the harmonic ones. The strongest bonds set that figure, which says little of a loosely held atom. Over all the modes, most of which carry little heat, the phonons' widths are on average 23.8% of their frequencies, and would be 8.6% without four-phonon scattering. Four-phonon collisions make 49% of the scattering of those that carry the heat.", "Half of the heat is carried by phonons below 199 cm⁻¹, and nine tenths below 562, in a spectrum that reaches 1289 and whose widest gap runs from 682 to 929. Half is carried by free paths of over 0.39 nm, in modes that hold 3.1% of the heat capacity. Half is carried by phonons that are faster than 2.2 km/s, and half by those that live longer than 0.19 ps. These medians follow whichever modes still carry the heat, so more scattering can raise them.", "By frequency, in steps of 100 cm⁻¹ from zero, the shares of the heat are 41, 10, 7, 24, 7, 3, 1, 0, 0 and 3%, with 3% above 1000. By branch, counted from the lowest at each wavevector, the first 6 carry 8, 19, 8, 1, 1 and 1%, and the other 78 together 62%.", "These are the 8 modes with the largest shares of the heat on this mesh of 250 wavevectors, each with its number of equivalent wavevectors, its frequency, speed and lifetime, and their joint share: branch 2 at q = (1/5, 0, 1/5), ×8, 34 cm⁻¹, 3.5 km/s, 1.8 ps, 8.1%; branch 2 at q = (1/5, 0, 0), ×4, 32 cm⁻¹, 4.0 km/s, 1.0 ps, 3.5%; branch 3 at q = (1/5, 0, 0), ×4, 45 cm⁻¹, 5.5 km/s, 0.41 ps, 2.7%; branch 2 at q = (1/5, 1/5, 0), ×4, 31 cm⁻¹, 2.9 km/s, 1.3 ps, 2.0%; branch 3 at q = (2/5, 1/5, 1/5), ×16, 55 cm⁻¹, 3.0 km/s, 0.34 ps, 1.7%; branch 2 at q = (1/5, 1/5, 1/5), ×8, 35 cm⁻¹, 2.4 km/s, 0.80 ps, 1.5%; branch 1 at q = (1/5, 0, 0), ×4, 16 cm⁻¹, 2.2 km/s, 1.4 ps, 1.5%; branch 1 at q = (2/5, 1/5, 0), ×8, 39 cm⁻¹, 2.4 km/s, 0.83 ps, 1.4%. The modes nearest Γ also stand for the longer waves that the mesh misses, so their shares, and those of the lowest frequencies, depend on the mesh. The four-phonon rates are sampled at random, so the lifetime and share of a mode that is scattered mostly that way can be far off.", "It would be 44% higher without four-phonon scattering, the same with one isotope of each element, and the same by relaxation times. Tunnelling between modes gives 84% of it, or 0.83 W/(m K), which is left out of the shares of the heat above. In grains of 100 nm, whose walls scatter every phonon, it is 0.99 W/(m K), or 100% as much. Of the heat in those grains, tunnelling aside, half is carried below 210 cm⁻¹ and nine tenths below 563, and the lowest three branches carry 34%. With the bulk crystal's tunnelling, the conductivity within such a grain is 1.03 W/(m K) along a, 1.03 along b and 0.91 along c. Tunnelling isn't calculated again for the mean values without four-phonon scattering, with one isotope of each element and in grains, but is held at 0.83 W/(m K).", "By the fitted force constants, the lowest optical mode at Γ is 45 cm⁻¹, moving the atoms mostly along c, with 51% of its kinetic energy on O (19% on O4 and 17% on O1) and 48% on V; and the lowest mode of the waves that double the cell, at the zone-boundary point q = (0, 0, 1), is 45 cm⁻¹, moving the atoms mostly perpendicular to c, with 47% of its kinetic energy on Zn, 31% on O (14% on O4) and 13% on P.", "At 600 K its phonons are strongly damped. Heat then also shifts their frequencies, which is left out, and can change the value by a third or more. The widths and the four-phonon share may be too high, and the conductivity too low, since the crystal has stiff bonds, with phonons up to 1289 cm⁻¹, and where such bonds swing, as in a molecular ion, this method can overstate four-phonon scattering.", "A separate calculation of its harmonic spectrum, by frozen waves, found no imaginary mode at its own wavevectors."]}, "run_times": {"this_property": ["Drawing of randomly displaced supercells: 3 s on 4 vCPUs (AMD EPYC).", "r²SCAN+U single point, 54 runs (spin-polarised): from 15 s (84 atoms, 2 k-points) to 2.2 min (140 atoms, 2×2×2 k-mesh) on 16 vCPUs (AMD EPYC), summing to 33 min.", "PBEsol+U single point, 2 runs (28 atoms, 3×3×3 k-mesh, spin-polarised): 20 to 22 s each on 4 vCPUs (AMD EPYC).", "PBEsol+U single point (28 atoms, 5×5×5 k-mesh, spin-polarised): 23 s on 16 vCPUs (AMD EPYC).", "PBEsol+U search for the lowest filling of the orbitals (28 atoms, 2×2×2 k-mesh, spin-polarised, light settings): 8 s on 4 vCPUs (AMD EPYC).", "PBEsol+U relaxation (28 atoms, 3×3×3 k-mesh, spin-polarised, 5 steps): 13 s on 16 vCPUs (AMD EPYC).", "PBEsol+U single point with band energies, 2 runs (28 atoms, 5×5×5 k-mesh, spin-polarised): 33 s (bands at 46 k-points) and 39 s (bands at 43 k-points) on 16 vCPUs (AMD EPYC).", "PBEsol+U DFPT permittivity and Born charges with their ground state (28 atoms, 3×3×3 k-mesh, spin-polarised): 2.5 min on 16 vCPUs (AMD EPYC).", "phono3py and FourPhonon, phonon Boltzmann transport with three-phonon scattering and randomly sampled four-phonon processes, after a fit of force constants to given forces (28 atoms, 250 three-phonon q-points): 6.8 min on 16 vCPUs (AMD EPYC).", "Together these used 12 vCPU-hours."]}}